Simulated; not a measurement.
{"formula": "Ti6VIr5", "space_group": "Cmmm", "property": "magnetic ground state among collinear orders", "method": {"name": "r²SCAN", "program": "dft", "known_error": "On metals of V to Ni other than oxides and halides in our tests, it told rightly whether a magnet has a net moment or is an antiferromagnet in 82 of 96, made strong magnets' net moments 14% too large on average, and gave moments to 13 of 22 that have no magnetic order. Its competing phases and elements may have used any of our builds. Put on one zero, their energies agreed within 0.13 meV per atom in nine of ten, but about one magnetic run in fifty ended in another state."}, "notes": ["The values leave out spin–orbit coupling."], "structure": {"cell": {"a": 4.294, "b": 12.875, "c": 6.398}, "sites": [["Ti", "4k", 0, 0, 0.2429], ["Ti", "8n", 0, 0.3354, 0.245], ["V", "2b", 0.5, 0, 0], ["Ir", "2c", 0.5, 0, 0.5], ["Ir", "4i", 0, 0.1675, 0], ["Ir", "4j", 0, 0.1674, 0.5]], "relaxed_in": "r²SCAN", "starting_structure": "a calculated one from the Alexandria database"}, "values": {"magnetic_order": "none", "kind_of_order_is_decided_in_this_method": true, "net_moment_μB_per_formula_unit": 0.0}, "ground_state": {"method": "r²SCAN", "program": "dft", "energy_above_hull_meV_per_atom": 13}, "notes_on_the_results": {"notes": ["No lower state came from starting with parallel or opposed spins."]}}